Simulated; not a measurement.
{"step": "Si–Si + H₂ → Si–H + H–Si", "site": "a vacancy of O", "place": "0.1 Å into the amorphous SiO₂ from interface 1, strained Si₀.₇₅Ge₀.₂₅(001) under SiO₂", "stack": "SiO₂ on strained Si₀.₇₅Ge₀.₂₅(001)", "series": ["the reactions of one O vacancy (at O203, a vacancy of O) in a stack of SiO₂ on strained Si₀.₇₅Ge₀.₂₅(001), by the reagent", "the step Si–Si + H₂ → Si–H + H–Si, at the O vacancy of amorphous SiO₂ in a stack of SiO₂ on strained Si₀.₇₅Ge₀.₂₅(001), by its depth at interface 1, strained Si₀.₇₅Ge₀.₂₅(001) under SiO₂", "Si–Si + H₂ → Si–H + H–Si, at the vacancy that O203 leaves in a stack of SiO₂ on Si(001) (model 3), and in stacks of the same bonding, by the channel's share of Ge"], "model": "The clean cell has 208 atoms and is 10.9 × 10.9 Å in the plane. It repeats 18 Å of Si₀.₇₅Ge₀.₂₅ and 12 Å of amorphous SiO₂, with no vacuum. In the plane the Si₀.₇₅Ge₀.₂₅ has r²SCAN's lattice constant of Si (a = 5.444 Å). The alloy is ordered, but its atoms that bond to the film's anions are all Si, and so are those that bear H. Its band edges are those of a 16-atom cell of another order, which in r²SCAN lay within 0.06 eV (about 10% of the gap) of the mean of six random 64-atom ones. The film is one small, fully bonded network of about 2.2 g/cm³, which stands in for the glass. The channel's atoms with one, two and three bonds to O number 2, 5 and 2 at interface 1, and 2, 5 and 0 at interface 2. The cell has the bonds of a model of SiO₂ on Si(001). That is one of 48 networks that were annealed by switching bonds under a model of springs, with six H atoms on chosen sorts of site. The learned potential PET-MAD relaxed the lowest, and r²SCAN chose among eight for a low energy, a clean gap, a small field in the channel and a usual density. The cell was aged until 47 anneals and pushes with PET-MAD proposed nothing that r²SCAN put 0.01 eV lower. r²SCAN then relaxed its atoms and its period. A real interface has many local structures, and this is only one. The disorder of so small a cell leaves a built-in field of about 0.5 V/nm in the film, in HSE06, which shifts its levels with depth. The alloy's order has two planes of pure Si and two of half Ge in turn, which a trend with depth will follow. The three planes beside interface 2 have no Ge.", "method": "Plane-wave PAW DFT in our DFT code, with waves that fade out about a cutoff of 510 eV and end at 561, the one k-point (¼, ¼, ¼) and 0.01 eV of Gaussian smearing. A model of springs sketched routes for this step, with its possible partners and the sides from which they meet. A learned potential followed those, and proposed 3 routes. The meta-GGA r²SCAN took a single point at each one's top, and relaxed the ends of the lowest 2, with all atoms free in a fixed lattice. It ran a climbing-image nudged elastic band of five inner images on 2 of them, and the one with about the lowest top is given, with a preference for the named bonds and for low ends. The screened hybrid HSE06 then relaxed that route's ends and band again. The values in the double range-separated hybrid HISS are single points on HSE06's structures. The values in r²SCAN+rVV10 and the GGA RPBE are single points on r²SCAN's structures. The periodic images of each stage's fitted dipole are removed by this study's own model of layered dielectrics. Every functional's start, top and end were solved with a search for lower electronic states. This is one step at one site of one model, and another mechanism can be lower. The energies have no vibrations, tunnelling or temperature.", "known_errors": "Against 10 measured activation energies of H₂'s reaction with dangling bonds and of the H's loss, with zero-point terms, HSE06 was 0.35 eV off on average (16% of their size). That missed our marks, but beat predicting no change between like cases. The others' mean misses were: HISS 0.36 eV (17%), r²SCAN 0.39 eV (18%). At the Si and Ge of a channel, its barriers counted from H₂ in the gas were on average 0.33 eV too low (21%), and its energies to free an H atom 0.48 eV too high (18%). Some of the measured barriers count from H₂ dissolved in the oxide, which could move that first error by 0.1 eV (6%) either way. Those are all in Si, SiGe, SiC or SiO₂, and no other material's, passivant's or step's energy was checked. In 162 cases drawn at random, a wider search from another seed found a top over 0.1 eV lower in r²SCAN for 11, by up to 1.05 eV (65% of its barrier). In 124 cases, VASP's r²SCAN barrier on the same structures differed by 0.01 eV on average (0.9%). A site alone was relaxed once from the clean stack's structure, with no search for lower forms. ", "conventions": "The reaction energy is the end's less the start's. Each is this route's own local minimum, with the reactants or the products side by side, and their lowest form can lie well under it. Atoms keep their numbers in the clean stack, but for added ones and the site's own H, which follow those, and z runs across the layers. Each near atom is given in one periodic image, so a bond may cross the cell's edge. An IAO charge is an atom's charge in our DFT code's intrinsic atomic orbitals.", "bonds_in_HSE06": {"broken": ["Si98–Si123", "H209–H210"], "formed": ["Si98–H209", "Si123–H210"]}, "barrier_eV": {"HSE06": 2.14, "HISS": 2.3, "RPBE": 2.18}, "reverse_barrier_eV": {"HSE06": 2.77, "HISS": 3.06, "RPBE": 2.44}, "reaction_energy_eV": {"HSE06": -0.63, "HISS": -0.76, "RPBE": -0.26}, "agreement_of_the_functionals": {"spread_of_the_barrier": "0.16 eV, or 7% of HSE06's barrier", "all_give_the_reaction_energy_one_sign": true}, "paths": {"HSE06": {"distance_along_it_angstrom": [0.0, 1.55, 2.59, 4.05, 5.48, 7.19, 8.34], "uncorrected_energy_eV": [0.0, 0.1, 0.12, 0.52, 2.14, -0.43, -0.63], "lengths_angstrom": {"Si98–Si123": [2.48, 2.48, 2.48, 2.56, 3.04, 3.51, 3.6], "Si98–H209": [2.98, 2.93, 2.89, 2.36, 1.66, 1.47, 1.47], "Si123–H210": [2.97, 3.19, 3.11, 2.46, 1.87, 1.46, 1.46], "H209–H210": [0.74, 0.74, 0.74, 0.74, 0.98, 2.01, 2.12]}}}, "rates": {"about": "Estimates as (kT/h) exp(−barrier/kT), with any zero-point term above, and with no entropy or tunnelling. They are for atoms that already lie as at that end, so the supply of a reactant isn't in them. A barrier under 0.15 eV has none, nor has a path with no top between its ends, or an end that is held or that lies over a dip. The isotope ratio is from the harmonic partition functions of the modes above. An error of 0.1 eV is a factor of 18 at 125 °C, and of 6 at 400 °C.", "forward at 125 °C": {"log10_per_second": {"HSE06": -14.0, "HISS": -16.0, "RPBE": -14.5}, "spread_in_decades": 2.0, "rate_over_that_with_D_for_every_moving_H": 2.2}, "forward at 400 °C": {"log10_per_second": {"HSE06": -2.7, "HISS": -3.9, "RPBE": -3.0}, "spread_in_decades": 1.2, "rate_over_that_with_D_for_every_moving_H": 2.1}, "reverse at 125 °C": {"log10_per_second": {"HSE06": -20.9, "HISS": -24.6, "RPBE": -16.7}, "spread_in_decades": 7.9, "rate_over_that_with_D_for_every_moving_H": 2.5}, "reverse at 400 °C": {"log10_per_second": {"HSE06": -6.9, "HISS": -9.0, "RPBE": -4.4}, "spread_in_decades": 4.6, "rate_over_that_with_D_for_every_moving_H": 1.9}}, "electrons_in_HSE06": {"gap of Si₀.₇₅Ge₀.₂₅, eV": 0.91, "start": {"iao_charges": {"H209": 0.03, "H210": -0.03, "Si123": 1.45, "Si98": 0.48}}, "top": {"iao_charges": {"H209": -0.04, "H210": 0.04, "Si123": 1.23, "Si98": 0.75}, "localised orbitals over the valence edge of Si₀.₇₅Ge₀.₂₅": [{"eV": -0.58, "spin": "both", "filling": 1.0, "largest_shares": {"Si123": 0.07, "Ge95": 0.07, "Si98": 0.06, "H210": 0.05}}]}, "end": {"iao_charges": {"H209": -0.11, "H210": -0.21, "Si123": 1.57, "Si98": 0.71}}}, "ends_in_HSE06": {"start": [{"atom": "H209", "bonds_angstrom": {"H210": 0.74}}, {"atom": "H210", "bonds_angstrom": {"H209": 0.74}}, {"atom": "Si123", "bonds_angstrom": {"O188": 1.613, "O171": 1.638, "O152": 1.651, "Si98": 2.482}, "bond_angles_degrees": [106.2, 106.5, 107.4, 110.2, 112.6, 113.4]}, {"atom": "Si98", "bonds_angstrom": {"O208": 1.687, "Ge95": 2.316, "Si90": 2.332, "Si123": 2.482}, "bond_angles_degrees": [98.9, 99.3, 107.2, 112.0, 116.4, 123.1]}], "end": [{"atom": "H209", "bonds_angstrom": {"Si98": 1.467}}, {"atom": "H210", "bonds_angstrom": {"Si123": 1.461}}, {"atom": "Si123", "bonds_angstrom": {"H210": 1.461, "O188": 1.61, "O171": 1.624, "O152": 1.634}, "bond_angles_degrees": [103.0, 104.8, 106.8, 107.3, 115.6, 119.7]}, {"atom": "Si98", "bonds_angstrom": {"H209": 1.467, "O208": 1.64, "Si90": 2.29, "Ge95": 2.324}, "bond_angles_degrees": [103.1, 103.5, 107.8, 109.5, 114.2, 117.8]}]}, "near_atoms_in_HSE06_angstrom": {"start": {"H210": [-0.64, 1.13, 1.77], "H209": [-1.08, 1.53, 1.33], "Si98": [-0.22, 0.6, -1.37], "Si123": [1.44, -0.33, 0.22], "O188": [0.83, -0.63, 1.68], "O208": [-1.46, 1.65, -0.9], "O108": [-2.28, -1.27, -1.11], "O171": [2.01, -1.76, -0.34], "O157": [-1.54, -1.04, 2.75], "Si127": [-0.01, -1.52, 2.73], "Si90": [-1.49, -0.94, -2.57], "O152": [2.73, 0.67, 0.44], "Ge95": [1.2, 1.81, -2.74], "O172": [0.02, -3.07, 2.27], "O200": [0.15, 3.7, 1.15], "Si101": [2.68, -2.71, -1.5], "Si125": [3.35, 2.16, 0.72], "Ge103": [2.33, 3.34, -1.14], "Si99": [-2.69, 2.6, -1.43], "Si124": [-2.98, -0.53, 3.27], "O166": [-3.08, 1.1, 3.08], "O201": [3.12, 2.45, 2.32], "Si117": [-0.06, 3.83, 2.76], "O198": [0.94, 2.87, 3.6], "Si85": [2.42, 0.23, -4.1], "O183": [-1.57, 3.39, 3.13], "O190": [-3.49, 3.24, -0.15], "Si94": [3.82, -1.26, -2.93], "Si126": [-2.29, 2.2, 3.96], "O168": [-1.14, 1.36, 4.73], "H109": [4.97, 0.11, -0.29], "Si81": [-2.96, 0.14, -4.15], "Si84": [-0.3, 2.96, -4.21], "O173": [4.64, -2.73, 2.1]}, "top, those over 0.1 Å from the start": {"H210": [0.0, 0.0, 0.0], "H209": [-0.97, 0.14, 0.05], "Si98": [-0.44, 0.69, -1.42], "Si123": [1.79, -0.43, 0.3], "O188": [1.09, -0.64, 1.77], "O208": [-1.54, 1.88, -1.09], "O171": [2.34, -1.93, -0.11], "O157": [-1.38, -0.93, 2.62], "Si127": [0.12, -1.49, 2.73], "O152": [3.08, 0.56, 0.6], "Si125": [3.49, 2.12, 0.81], "Ge103": [2.39, 3.26, -1.07], "Si99": [-2.81, 2.78, -1.56], "Si124": [-2.84, -0.52, 3.19], "O166": [-2.99, 1.1, 3.03], "O190": [-3.48, 3.38, -0.21], "H109": [5.09, 0.09, -0.3]}, "end, those over 0.1 Å from the start": {"H210": [1.82, 0.17, -0.77], "H209": [-0.23, -0.09, -0.27], "Si98": [-0.57, 0.62, -1.51], "Si123": [2.23, -0.49, 0.47], "O188": [1.11, -0.55, 1.63], "O208": [-1.69, 1.72, -1.02], "O108": [-2.34, -1.31, -1.24], "O171": [2.56, -2.02, 0.03], "O157": [-1.34, -0.87, 2.52], "Si127": [0.16, -1.42, 2.6], "Si90": [-1.65, -0.98, -2.74], "O152": [3.42, 0.47, 1.02], "Ge95": [1.13, 1.72, -2.65], "O172": [0.17, -2.98, 2.15], "O200": [0.22, 3.63, 1.2], "Si101": [2.78, -2.79, -1.41], "Si125": [3.61, 2.09, 0.95], "Ge103": [2.42, 3.1, -1.02], "Si99": [-2.84, 2.72, -1.57], "Si124": [-2.78, -0.46, 3.13], "O166": [-2.96, 1.16, 3.01], "O201": [3.2, 2.61, 2.44], "O198": [0.98, 2.97, 3.69], "O190": [-3.46, 3.41, -0.24], "H109": [5.04, 0.12, -0.38], "Si81": [-3.08, 0.13, -4.25], "O173": [4.75, -2.63, 2.17]}}, "run_times": ["r²SCAN relaxation in our DFT code (208 atoms): 37 s on 16 vCPUs (AMD EPYC).", "r²SCAN single point with a search for lower states in our DFT code, 5 runs (207 to 209 atoms): 97 to 159 s each on 16 vCPUs (AMD EPYC, Intel Xeon 6975P-C).", "sketches of the reaction's routes from a model of springs: 4 s on 2 vCPUs (AMD EPYC).", "searches for saddles and their ends with a learned potential, and not DFT (209 atoms): 45 s on one shared H100.", "r²SCAN single point in our DFT code, 3 runs (209 atoms): 25 to 38 s each on 16 vCPUs (AMD EPYC, Intel Xeon).", "r²SCAN relaxation of a reaction's end in our DFT code, 5 runs (207 to 209 atoms): 64 to 453 s each on 16 vCPUs (Intel Xeon).", "r²SCAN elastic band in our DFT code, 2 runs (209 atoms): 770 to 1,598 s each on 16 vCPUs (AMD EPYC, AMD EPYC 9755).", "HSE06 relaxation in our DFT code (208 atoms): 221 s on 16 vCPUs (AMD EPYC).", "HSE06 single point with a search for lower states in our DFT code, 5 runs (207 to 209 atoms): 29 to 34 s each on one H100.", "HSE06 relaxation of a reaction's end in our DFT code, 2 runs (209 atoms): 216 to 268 s each on 16 vCPUs (AMD EPYC, Intel Xeon).", "HSE06 elastic band in our DFT code (209 atoms): 2,875 s on 32 vCPUs (Intel Xeon).", "HSE06 relaxation of a reaction's end in our DFT code (207 atoms): 14 s on one H100.", "HISS single point with a search for lower states in our DFT code, 4 runs (207 to 209 atoms): 44 to 45 s each on one H100.", "HISS single point with a search for lower states in our DFT code (208 atoms): 58 s on one H200.", "RPBE single point with a search for lower states in our DFT code, 5 runs (207 to 209 atoms): 51 to 133 s each on 16 vCPUs (AMD EPYC, Intel Xeon).", "r²SCAN+rVV10 single point with a search for lower states in our DFT code, 5 runs (207 to 209 atoms): 75 to 269 s each on 16 vCPUs (AMD EPYC, Intel Xeon).", "r²SCAN displacements of hydrogen in our DFT code, 3 runs (209 atoms): 508 to 1,020 s each on 16 vCPUs (AMD EPYC 9755, Intel Xeon)."]}